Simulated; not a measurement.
{"material": "amorphous SiO₂/largely crystalline HfO₂ with an oxide layer of 50% Mo and 50% Y", "family": "dipole layers between amorphous silica and largely crystalline hafnia", "design": {"dopant": "Y", "codopant": "Mo", "share": 50}, "added_cations_1e14_per_cm2": {"Mo": 3.63, "Y": 3.63}, "method": "Learned potentials made this structure. NEP89 quenched the two films, and PET-MAD relaxed them, and then, with every mass set to 25 u, melted the middle of the stack at 5000 K, held it at 3200 K for 4.5 ps, cooled it to 1400 K in 9 ps and then to 100 K, and relaxed it. r²SCAN at 500 eV (PAW, Γ point, dipole correction) then relaxed it for up to 12 steps, towards 0.12 eV/Å. Atoms tagged 0 stayed where the potentials put them, and those tagged 2 moved as one body. The undoped stacks' and crystalline oxides' values were calculated beforehand in the DFT code, with the same PAW files. A threshold shift is the vacuum step of a blank, which is the same stack with a layer of HfO₂, less this stack's.", "check_against_measurements": "This method missed its check: for six elements, differences between mean shifts were 0.32 V off, where 0.25 was allowed and predicting no change gives 0.44. That supports a large change's direction, and not its size. The other quantities are unchecked. No measured shift was compared for Mo. Measured with Y alone, in other stacks: −0.14 V for 0.1 nm of its oxide, and −0.22 V for 0.7 nm (Zheng et al., IEEE Transactions on Electron Devices, 2022).", "limits": "There is no silicon channel, gate metal or fixed charge, and the layer was put at the interface by hand. The potentials have no explicit long-range electrostatics. PET-MAD's energies favour large dipoles more than r²SCAN's do, so it probably exaggerates differences between layers. The slab's free faces can set its gap. The melt's height is fixed by an assumed volume for each oxide, which the added thickness mostly repeats.", "note": "This is one small glass. Its step scatters from glass to glass by 0.6 to 1.2 V, depending on the layer, so only the mean of many is a prediction. A state's shares are as the DFT code divides it among the atoms, and another division would give other shares.", "zero_of_the_shifts": "The blank only adds HfO₂ to HfO₂, which should shift nothing, yet its vacuum step lies 0.26 ± 0.05 V from that of the stack with no layer, for an unknown cause. So the zero of these shifts is unsure by about that much, and those from the blank were mostly more negative than the measured ones. This layer's mean shift is negative from the blank and positive from the stack with no layer, so the calculation doesn't show which way it moves a threshold.", "threshold_shift_of_all_cells_V": {"mean": -0.226, "standard_error": 0.074, "cells": 128, "mean_from_the_stack_with_no_layer": 0.039}, "r2SCAN": {"vacuum_step_hafnia_less_silica_eV": -1.329, "slab_gap_eV": 2.434, "highest_filled_state_shares": {"O": 0.94, "Si": 0.0, "Hf": 0.04, "Y": 0.01, "Mo": 0.01}, "lowest_empty_state_shares": {"O": 0.39, "Si": 0.0, "Hf": 0.01, "Y": 0.02, "Mo": 0.58}, "threshold_shift_V": -0.315, "largest_force_left_eV_per_angstrom": 0.114, "dopants": {"Mo": {"effective_coordination_number": 4.05, "oxygen_bond_angstrom": 1.781, "share_of_its_oxygens_on_Si": 0.0, "share_of_its_oxygens_on_Hf": 0.44}, "Y": {"effective_coordination_number": 5.96, "oxygen_bond_angstrom": 2.279, "share_of_its_oxygens_on_Si": 0.04, "share_of_its_oxygens_on_Hf": 0.68}}, "Si_O_Si_bridges": 47, "oxygens_on_one_Si": 2, "O_O_bonds": 0}, "structure_from_the_learned_potentials": {"cell_angstrom": [10.5, 10.5, 30.0], "elements": "O Si Si O O Si Si O O Si O O Si O O O O O Si O O O O O O O O O Si O O Si O O O Si Si O O O Si O O O Si O O Si O O Si Si Si O Si O O O O Si O O Si Si Si O Si Si O O O O O O Hf O Hf Hf O O O O Hf Hf O Hf O O O O O O Hf Hf O O Hf Hf O O Hf O O Hf Hf O O O O Hf Hf O O Hf O O Hf O O O O O Hf O O Hf O Hf O Hf O O O O Hf O O O Hf O O O O Hf O O O O Y Mo O O O Mo O O Mo Y O O Y O O O Y Mo O O O O", "tags": "01110100000101101000111101010101000000001111011110100011100101011101100111221122212122111222121122112212222111121121112212121211122222121122112111111111111111111111111111", "positions_angstrom": [[0.079, 10.281, 7.716], [7.39, 2.93, 11.608], [6.79, 5.597, 10.782], [1.148, 3.515, 9.826], [1.404, 2.57, 7.512], [6.414, 3.223, 9.072], [5.028, 10.358, 7.08], [2.867, 2.865, 5.402], [10.083, 4.404, 7.735], [9.795, 4.608, 6.124], [2.537, 8.238, 8.484], [7.585, 2.647, 10.02], [1.362, 2.436, 5.89], [9.135, 8.258, 11.653], [4.677, 0.275, 11.094], [9.0, 10.304, 5.556], [7.653, 6.819, 10.186], [5.268, 10.115, 8.659], [1.043, 3.939, 8.312], [8.203, 4.44, 5.773], [8.736, 9.115, 9.204], [5.511, 6.187, 11.596], [0.642, 2.328, 11.968], [0.767, 9.006, 10.304], [4.459, 1.349, 6.776], [10.167, 0.018, 12.308], [0.972, 0.906, 5.5], [4.41, 8.23, 10.366], [0.024, 10.211, 6.078], [2.096, 4.565, 11.926], [4.045, 9.175, 6.547], [4.695, 1.886, 11.009], [6.815, 3.069, 7.556], [0.403, 8.743, 5.557], [2.076, 5.134, 7.917], [9.358, 0.05, 8.768], [3.682, 5.298, 8.139], [0.218, 3.483, 5.363], [10.279, 6.094, 5.674], [7.656, 1.917, 5.437], [4.157, 6.735, 10.908], [3.892, 0.588, 16.968], [7.535, 4.554, 11.793], [3.191, 2.354, 11.287], [0.621, 7.326, 6.297], [3.772, 5.67, 9.739], [5.866, 2.473, 12.01], [5.273, 9.583, 10.194], [6.744, 9.247, 10.79], [2.228, 7.192, 6.086], [0.064, 9.045, 11.815], [4.264, 2.882, 6.248], [7.805, 0.562, 6.302], [8.265, 0.832, 7.847], [9.889, 1.402, 11.582], [5.084, 2.404, 9.515], [6.284, 4.795, 9.46], [6.435, 10.212, 6.298], [4.238, 3.925, 7.505], [1.487, 6.051, 11.896], [4.31, 6.599, 7.385], [1.061, 6.535, 10.356], [3.308, 7.849, 7.095], [1.804, 3.16, 11.254], [1.12, 7.788, 9.232], [9.76, 1.025, 9.996], [7.058, 3.302, 5.985], [8.055, 8.359, 10.463], [2.978, 6.882, 12.082], [5.545, 3.432, 5.368], [0.199, 7.421, 7.882], [8.578, 2.086, 12.272], [7.052, 3.904, 20.451], [5.709, 5.379, 15.483], [4.293, 3.797, 23.111], [0.411, 3.8, 24.585], [8.67, 0.272, 19.111], [6.059, 9.037, 20.427], [5.708, 5.552, 22.628], [3.179, 5.547, 22.823], [2.853, 0.296, 24.634], [1.755, 7.161, 20.16], [6.956, 2.046, 24.211], [8.655, 3.716, 19.248], [8.43, 5.547, 22.823], [6.957, 9.046, 24.211], [6.992, 7.08, 20.161], [4.651, 9.184, 19.004], [8.366, 8.464, 14.357], [8.102, 7.295, 24.635], [5.662, 3.8, 24.583], [5.706, 2.05, 22.626], [3.432, 3.662, 19.095], [1.708, 9.044, 24.213], [9.351, 0.063, 17.246], [9.903, 2.15, 19.035], [1.707, 5.546, 24.214], [4.294, 7.297, 23.112], [9.877, 0.281, 20.871], [6.903, 7.55, 16.633], [1.707, 2.046, 24.211], [0.412, 0.3, 24.584], [2.207, 1.999, 18.922], [9.545, 3.797, 23.111], [9.544, 7.298, 23.111], [0.411, 7.301, 24.587], [0.457, 2.051, 22.628], [1.804, 4.031, 20.32], [9.966, 8.896, 18.99], [10.124, 7.335, 14.562], [5.75, 5.599, 20.559], [3.18, 9.046, 22.823], [3.047, 2.176, 14.716], [0.48, 5.624, 20.547], [8.103, 0.296, 24.634], [4.562, 7.306, 20.969], [0.324, 9.272, 17.091], [4.567, 0.354, 20.959], [2.852, 7.294, 24.636], [3.179, 2.049, 22.822], [9.872, 7.327, 21.073], [8.429, 9.048, 22.823], [3.339, 0.289, 19.222], [2.853, 3.796, 24.637], [9.714, 5.45, 19.012], [9.543, 0.298, 23.11], [1.979, 9.284, 18.466], [6.031, 1.994, 20.545], [7.132, 0.345, 20.748], [4.292, 0.298, 23.11], [5.661, 0.301, 24.584], [0.458, 5.551, 22.629], [8.43, 2.048, 22.821], [5.661, 7.3, 24.587], [0.72, 8.957, 20.516], [0.458, 9.05, 22.627], [9.793, 3.771, 21.004], [1.176, 0.354, 15.962], [6.958, 5.546, 24.213], [5.708, 9.05, 22.628], [1.885, 0.203, 20.672], [7.365, 1.973, 18.681], [8.103, 3.796, 24.636], [0.792, 2.045, 20.464], [9.658, 7.672, 16.594], [3.003, 5.251, 14.804], [3.877, 7.014, 16.564], [5.434, 8.114, 14.314], [3.06, 7.739, 14.332], [6.802, 8.656, 15.27], [0.486, 6.057, 13.16], [7.611, 4.947, 17.708], [4.498, 3.72, 20.93], [7.333, 4.848, 15.917], [4.758, 1.958, 18.974], [4.587, 5.464, 18.935], [3.733, 5.196, 16.36], [8.408, 7.322, 18.422], [0.845, 8.45, 13.071], [7.272, 3.108, 15.696], [3.446, 7.41, 18.813], [7.356, 9.261, 18.86], [6.484, 10.314, 15.828], [2.442, 4.975, 17.619], [5.901, 1.727, 16.987], [2.845, 0.664, 15.462], [4.488, 3.58, 16.963], [8.646, 5.63, 15.005], [1.284, 8.03, 15.525], [3.357, 9.896, 14.333]]}, "structure_after_r2SCAN": {"cell_angstrom": [10.5, 10.5, 30.0], "elements": "O Si Si O O Si Si O O Si O O Si O O O O O Si O O O O O O O O O Si O O Si O O O Si Si O O O Si O O O Si O O Si O O Si Si Si O Si O O O O Si O O Si Si Si O Si Si O O O O O O Hf O Hf Hf O O O O Hf Hf O Hf O O O O O O Hf Hf O O Hf Hf O O Hf O O Hf Hf O O O O Hf Hf O O Hf O O Hf O O O O O Hf O O Hf O Hf O Hf O O O O Hf O O O Hf O O O O Hf O O O O Y Mo O O O Mo O O Mo Y O O Y O O O Y Mo O O O O", "tags": "01110100000101101000111101010101000000001111011110100011100101011101100111221122212122111222121122112212222111121121112212121211122222121122112111111111111111111111111111", "positions_angstrom": [[0.079, 10.281, 7.716], [7.392, 2.866, 11.602], [6.916, 5.565, 10.76], [1.136, 3.501, 9.816], [1.404, 2.57, 7.512], [6.41, 3.201, 9.073], [5.028, 10.358, 7.08], [2.867, 2.865, 5.402], [10.083, 4.404, 7.735], [9.795, 4.608, 6.124], [2.537, 8.238, 8.484], [7.554, 2.563, 10.016], [1.362, 2.436, 5.89], [9.137, 8.376, 11.605], [4.717, 0.256, 11.092], [9.0, 10.304, 5.556], [7.79, 6.781, 10.171], [5.268, 10.115, 8.659], [1.043, 3.939, 8.312], [8.203, 4.44, 5.773], [8.704, 9.106, 9.123], [5.648, 6.203, 11.558], [0.591, 2.445, 11.977], [0.718, 9.052, 10.18], [4.459, 1.349, 6.776], [10.364, 0.044, 12.313], [0.972, 0.906, 5.5], [4.458, 8.203, 10.292], [0.024, 10.211, 6.078], [2.294, 4.567, 11.779], [4.045, 9.175, 6.547], [4.678, 1.869, 11.016], [6.815, 3.069, 7.556], [0.403, 8.743, 5.557], [2.076, 5.134, 7.917], [9.358, 0.05, 8.768], [3.682, 5.298, 8.139], [0.218, 3.483, 5.363], [10.279, 6.094, 5.674], [7.656, 1.917, 5.437], [4.29, 6.71, 10.849], [4.669, 0.561, 16.683], [7.614, 4.488, 11.767], [3.139, 2.238, 11.28], [0.621, 7.326, 6.297], [3.862, 5.631, 9.724], [5.854, 2.468, 12.012], [5.298, 9.575, 10.176], [6.756, 9.205, 10.758], [2.228, 7.192, 6.086], [0.105, 9.072, 11.716], [4.264, 2.882, 6.248], [7.805, 0.562, 6.302], [8.265, 0.832, 7.847], [9.923, 1.4, 11.608], [5.049, 2.438, 9.532], [6.375, 4.78, 9.448], [6.435, 10.212, 6.298], [4.238, 3.925, 7.505], [1.694, 6.067, 11.858], [4.31, 6.599, 7.385], [1.193, 6.584, 10.354], [3.308, 7.849, 7.095], [1.82, 3.16, 11.235], [1.133, 7.798, 9.208], [9.75, 0.994, 10.027], [7.058, 3.302, 5.985], [8.08, 8.356, 10.406], [3.186, 6.849, 12.071], [5.545, 3.432, 5.368], [0.199, 7.421, 7.882], [8.552, 1.984, 12.278], [7.89, 3.848, 20.192], [6.286, 5.391, 15.335], [5.131, 3.737, 22.811], [1.25, 3.739, 24.285], [9.493, 0.231, 18.842], [6.878, 8.994, 20.149], [6.547, 5.492, 22.328], [4.017, 5.486, 22.523], [3.691, 0.235, 24.334], [2.584, 7.116, 19.922], [7.795, 1.986, 23.911], [9.482, 3.659, 18.968], [9.268, 5.487, 22.523], [7.796, 8.985, 23.911], [7.817, 7.033, 19.958], [5.488, 9.135, 18.706], [9.04, 8.535, 14.297], [8.94, 7.235, 24.335], [6.5, 3.74, 24.283], [6.544, 1.989, 22.326], [4.234, 3.604, 18.858], [2.546, 8.984, 23.913], [10.133, 0.016, 16.958], [10.732, 2.094, 18.747], [2.546, 5.485, 23.914], [5.133, 7.237, 22.812], [10.709, 0.249, 20.607], [7.666, 7.44, 16.535], [2.546, 1.986, 23.911], [1.25, 0.239, 24.284], [3.028, 1.945, 18.656], [10.383, 3.736, 22.811], [10.382, 7.238, 22.811], [1.249, 7.241, 24.287], [1.295, 1.99, 22.328], [2.632, 3.948, 20.101], [10.811, 8.937, 18.741], [10.727, 7.33, 14.436], [6.589, 5.534, 20.259], [4.018, 8.986, 22.523], [3.825, 2.115, 14.386], [1.326, 5.556, 20.253], [8.941, 0.235, 24.334], [5.383, 7.242, 20.665], [1.134, 9.268, 16.826], [5.404, 0.294, 20.66], [3.691, 7.233, 24.336], [4.017, 1.988, 22.522], [10.669, 7.253, 20.728], [9.268, 8.987, 22.523], [4.169, 0.234, 18.928], [3.692, 3.736, 24.337], [10.594, 5.345, 18.696], [10.382, 0.237, 22.81], [2.815, 9.228, 18.189], [6.87, 1.948, 20.257], [7.966, 0.308, 20.47], [5.131, 0.237, 22.81], [6.499, 0.241, 24.284], [1.297, 5.491, 22.329], [9.268, 1.988, 22.521], [6.499, 7.24, 24.287], [1.576, 8.917, 20.242], [1.296, 8.99, 22.327], [10.614, 3.715, 20.709], [1.967, 0.369, 15.71], [7.796, 5.485, 23.913], [6.546, 8.99, 22.328], [2.726, 0.146, 20.394], [8.179, 1.938, 18.405], [8.942, 3.735, 24.336], [1.608, 1.985, 20.184], [10.465, 7.634, 16.47], [3.587, 5.202, 14.657], [4.538, 6.978, 16.353], [6.183, 8.08, 14.223], [3.877, 7.641, 14.236], [7.512, 8.62, 15.228], [0.757, 5.903, 13.145], [8.32, 4.954, 17.584], [5.334, 3.668, 20.64], [7.933, 4.936, 15.807], [5.578, 1.912, 18.693], [5.418, 5.391, 18.629], [4.375, 5.135, 16.186], [9.314, 7.267, 18.326], [0.998, 8.326, 12.781], [7.936, 3.202, 15.515], [4.27, 7.358, 18.585], [8.209, 9.189, 18.63], [7.212, 10.282, 15.767], [3.144, 4.986, 17.508], [6.674, 1.733, 16.73], [3.628, 0.623, 15.176], [5.118, 3.506, 16.711], [9.179, 5.71, 14.849], [2.001, 8.073, 15.19], [4.075, 9.808, 14.074]]}, "run_times": ["melt and quench of 2 cells with the learned potential PET-MAD, 64 runs (170 atoms): 2,051 to 5,493 s each on 4 vCPUs (AMD EPYC, Intel Xeon).", "r²SCAN relaxation, 128 runs (170 atoms): 131 to 1,350 s each on 16 vCPUs (AMD EPYC, Intel Xeon).", "HSE06 single point, 4 runs (170 atoms): 487 to 845 s each on 16 vCPUs (AMD EPYC, Intel Xeon)."]}